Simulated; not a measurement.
{"formula": "V4O7F5", "space_group": "P1", "property": "band gap", "method": {"name": "HSE06, without phonons or spin–orbit coupling", "program": "dft", "known_error": "In our tests on seven magnetic oxides of Ti or V, HSE06's gap was 0.9 to 2.2 eV wider than the measured one."}, "notes": ["Whether the gap is direct is judged in the zone of the magnetic cell, which is twice as large as the crystal's primitive cell and folds its bands.", "Excitations within a partly filled d shell can absorb light far below this gap.", "The remaining notes are on the crystal's structure and ground state.", "r²SCAN+U can choose the wrong magnetic order, or give one to a crystal that really has none.", "A U can give moments to a compound with one d electron that really has none, as it does the metal SrVO₃, and VO₂, whose ions really pair."], "caution": "The crystal's structure or ground state is in some doubt; see the notes after the results.", "values": {"band_gap_eV": 2.56, "gap_type": "indirect, but nearly direct", "least_direct_gap_eV": 2.57, "sizes_of_the_largest_moments_within_atomic_spheres_μB": {"V": 0.66, "O": 0.1}}, "structure": {"cell": {"a": 5.188, "b": 5.216, "c": 8.87, "alpha": 74.43, "beta": 75.56, "gamma": 62.01}, "sites": [["V", "1a", 0, 0, 0], ["V", "1a", 0.2402, 0.2514, 0.2273], ["V", "1a", 0.4923, 0.4838, 0.4924], ["V", "1a", 0.7489, 0.7568, 0.7518], ["O", "1a", 0.2202, 0.5792, 0.632], ["O", "1a", 0.2199, 0.1392, 0.0706], ["O", "1a", 0.4012, 0.8813, 0.8142], ["O", "1a", 0.393, 0.3401, 0.386], ["O", "1a", 0.7172, 0.0875, 0.1337], ["O", "1a", 0.8837, 0.8205, 0.8831], ["O", "1a", 0.907, 0.3781, 0.3142], ["F", "1a", 0.2471, 0.6108, 0.1082], ["F", "1a", 0.3763, 0.8606, 0.3539], ["F", "1a", 0.7262, 0.6367, 0.5632], ["F", "1a", 0.7438, 0.1097, 0.6031], ["F", "1a", 0.8561, 0.3527, 0.8388]], "relaxed_in": "r²SCAN+U (U = 1 eV on V)", "starting_structure": "a calculated one from the Materials Project"}, "ground_state": {"method": "r²SCAN+U", "program": "dft", "energy_above_hull_meV_per_atom": 37, "band_gap_eV": 1.33, "magnetic_order": "antiferromagnetic"}, "notes_on_the_results": {"notes": ["The remaining notes are on the crystal's structure and ground state.", "Another structure of this formula, one from the Materials Project in space group P1 too but with its atoms arranged differently, lies 26 meV per atom below the crystal."]}, "run_times": {"this_property": ["HSE06 single point with band energies (32 atoms, 16 k-points, bands at 2 k-points, spin-polarised): 2.7 min on 16 vCPUs (Intel Xeon)."]}}